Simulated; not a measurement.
{"formula": "InPS4", "space_group": "I-4", "property": "relaxed structure and ground state", "method": {"name": "r²SCAN+rVV10", "program": "dft", "in_general": "The crystal is relaxed with density functional theory in a plane-wave PAW code, using r²SCAN+rVV10, with spin. That is r²SCAN, a meta-GGA functional, with the nonlocal rVV10 term for dispersion forces. DFT starts from a learned potential's guess (PET-MAD or PET-OMat) where that lies near the starting structure, and from the starting structure too where the guess goes far. A few collinear magnetic orders are tried wherever a moment survives, and the relaxation keeps the starting symmetry unless such an order lowers it. All this is at 0 K, for perfectly ordered crystals, without zero-point energy, spin–orbit coupling or a Hubbard U."}, "structure": {"cell": {"a": 5.653, "c": 9.027}, "sites": [["In", "2a", 0, 0, 0], ["P", "2c", 0, 0.5, 0.25], ["S", "8g", 0.1938, 0.2607, 0.3696]], "relaxed_in": "r²SCAN+rVV10", "starting_structure": "a measured one from the Crystallography Open Database", "before_relaxation": {"space_group": "I-4", "cell": {"a": 5.623, "c": 9.058}, "sites": [["In", "2a", 0, 0, 0], ["P", "2c", 0, 0.5, 0.25], ["S", "8g", 0.1943, 0.2611, 0.3698]]}}, "values": {"volume_Å3_per_atom": 24.04, "density_g_per_cm3": 3.16, "formation_energy_eV_per_atom": -0.492, "cohesive_energy_eV_per_atom": 3.58, "band_gap_eV": 2.8, "least_direct_gap_eV": 2.9, "magnetic_order": "none"}, "measured": ["Measured at an unlisted temperature: a = 5.623 Å and c = 9.058 Å (Diehl and Carpentier, Acta Crystallographica B 34, 1097, 1978; COD 2106498). The relaxed volume is 0.7% larger. In the measured cell, the relaxed fractional coordinates put every atom within 0.01 Å of its measured place."], "notes_on_the_results": {"notes": ["Relaxed InPS₄: space group I-4, 6 atoms in the primitive cell, 24.04 Å³ per atom, 3.16 g/cm³", "Neighbours: In has 4 S at 2.49 Å [InS₄ tetrahedron, angles 103 to 124°]. P has 4 S at 2.05 Å. S has 1 P at 2.05 Å and 1 In at 2.49 Å (P–S–In 105°).", "Formation energy: −0.492 eV per atom, from fcc In (space group Fm-3m), black P (space group Cmce; measured enthalpies start from red P or else from white P, which lies higher) and orthorhombic S₈ (space group Fddd).", "Magnetism: no moments survive from a start with parallel spins.", "Band gap (r²SCAN+rVV10): 2.80 eV, indirect, from the zone-boundary point k = (0.5, 0.5, 0) to Γ. The least direct gap is 2.90 eV, at the zone-boundary point k = (0.5, 0.5, 0). Here k is in the reciprocal axes of the conventional cell."]}, "run_times": {"this_calculation": ["r²SCAN+rVV10 single point, 2 runs (6 atoms): 7 s (4×4×4 k-mesh, spin-polarised) and 7 s (256 k-points) on 4 vCPUs (AMD EPYC).", "r²SCAN+rVV10 relaxation (6 atoms, 4×4×4 k-mesh, 7 steps): 9 s on 4 vCPUs (AMD EPYC).", "r²SCAN+rVV10 single point with band energies, 2 runs (6 atoms, 4×4×4 k-mesh): 5 s (bands at 8 k-points) and 8 s (bands at 80 k-points) on 4 vCPUs (AMD EPYC).", "Together these used 2.4 vCPU-minutes."]}}